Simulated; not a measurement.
{"formula": "V5Ga5Al2", "space_group": "C2/m", "property": "plasma frequency and Fermi velocity", "method": {"name": "r²SCAN", "program": "The DFT code and BoltzTraP2 26.3.1", "known_error": "In our tests on 28 metals, its plasma frequencies missed the measured ones by 13% in the median and were mostly too high, most of all in the magnets Fe and FeSn, at 1.7 and 2.6 times the measured."}, "notes": ["BoltzTraP2 interpolated the bands from 1256 irreducible k-points. The sums over the Fermi surface are at 300 K, without spin–orbit coupling. The plasma frequency is Drude's, unscreened. All electrons are taken to have one mean free path λ, which isn't calculated. Correlations that make electrons heavier are left out.", "These are the figures of the magnetic order that is given, and can change much with that order.", "The remaining notes are on the crystal's structure and ground state.", "r²SCAN can give a metal moments that are too large, or that the real one lacks, and can choose the wrong order.", "r²SCAN's large moments on V made several metals' volumes over 5% too large in our tests."], "structure": {"cell": {"a": 9.508, "b": 4.505, "c": 8.614, "beta": 108.08}, "sites": [["V", "2a", 0, 0, 0], ["V", "4i", 0.2366, 0, 0.9124], ["V", "4i", 0.2608, 0, 0.5866], ["Ga", "2d", 0, 0.5, 0.5], ["Ga", "4i", 0.2472, 0, 0.248], ["Ga", "4i", 0.4875, 0, 0.1519], ["Al", "4i", 0.0063, 0, 0.337]], "relaxed_in": "r²SCAN", "starting_structure": "a calculated one from the Alexandria database"}, "values": {"plasma_frequency_eV": 1.7, "rms_fermi_velocity_1e5_m_per_s": 2.03, "resistivity_times_mean_free_path_1e-16_ohm_m2": 38.2, "lowest_plasma_frequency_eV": 1.5, "highest_plasma_frequency_eV": 2.0, "resistivity_times_mean_free_path_along_best_axis_1e-16_ohm_m2": 29.1, "resistivity_times_mean_free_path_along_worst_axis_1e-16_ohm_m2": 47.5}, "ground_state": {"method": "r²SCAN", "program": "dft", "energy_above_hull_meV_per_atom": 103, "magnetic_order": "antiferromagnetic"}, "notes_on_the_results": {"notes": ["The plasma frequency is 2.00 eV at 8° from c, 1.56 along b and 1.50 at 8° from the normal to the bc plane, with a root mean square of 1.70. On their own k-mesh, these sums have 0.39 states per eV and atom at the Fermi level.", "The resistivity times λ is 29.1 × 10⁻¹⁶ Ω m² at 8° from c, 43.1 along b and 47.5 at 8° from the normal to the bc plane, with a harmonic mean of 38.2."]}, "run_times": {"this_property": ["r²SCAN single point with band energies, 9 runs (24 atoms, 270 k-points, spin-polarised): from 70 s (bands at 438 k-points) to 4.2 min (bands at 320 k-points) on 16 vCPUs, summing to 25 min.", "BoltzTraP2, band interpolation and Boltzmann transport, 4 runs (24 atoms, 12 bands): from 4 s (72 irreducible k-points) to 12 s (1,256 irreducible k-points) on 4 vCPUs (AMD EPYC), summing to 24 s.", "Together these used 6.8 vCPU-hours."]}}